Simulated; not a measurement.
{"reaction": "[GaH2(vinyl)]2 → 2 GaH2(vinyl)", "what": "Splitting the dimer of dihydrido(vinyl)gallium, in the gas", "ligands": {"vinyl": "vinyl"}, "about": "Each species is calculated as one uncharged molecule in vacuum, in its lowest form found, whatever its form in a real solid, liquid or vapour. Molecules are chosen to fill series, and some have never been made.", "series": ["Splitting the dimer of MH2(vinyl), in the gas", "Splitting the dimer of Ga(vinyl)Z2, in the gas", "Splitting the dimer of GaH2Z, in the gas"], "method": {"program": "The DFT code, in Gaussian basis sets, with all electrons and scalar relativity (X2C).", "structures": "Shapes, conformers and spins were searched with the learned potential OrbMol-v2. The lowest few of each spin were then relaxed in PBE0-D3(BJ), which also gave the harmonic vibrations. That used x2c-TZVPPall on C and H, and the energies' basis on other atoms.", "energies": "Single points on those structures, each with a search for lower electronic states, in x2c-TZVPPall (quadruple zeta from K on) with added diffuse functions, and with no counterpoise correction. Open shells are unrestricted, and so is a singlet where that lowers it. Each species has the spin that is lowest in ωB97M-V, which is the main method. ωB97M(2) is a double hybrid.", "CCSD(T)": "On restricted Hartree–Fock orbitals, in x2c-TZVPPall, plus MP2's change on going to x2c-QZVPPall with added diffuse functions. Hf to Hg instead have cc-pwCVTZ-PP and cc-pwCVQZ-PP, with core potentials. The valence is correlated, with any shells just under it, and the rest is frozen. It isn't extrapolated to a complete basis.", "thermal_terms": "An ideal gas at 1 bar, of rigid rotors with PBE0-D3(BJ)'s unscaled harmonic vibrations. The entropy of modes under about 100 cm⁻¹ is damped by Grimme's formula. Only one conformer counts, so entropies and free energies of floppy molecules are rough. All the methods share these terms, and the spin–orbit shift.", "charges_and_bond_orders": "Intrinsic charges and spin populations come from the DFT code's own form of intrinsic atomic orbitals, and bond orders are Wiberg–Mayer indices in similar orbitals.", "spin_orbit_coupling": "Only degenerate radicals' first-order lowering is counted, from their PBE0 orbitals, or for a free atom from the DFT code's built-in PBE atom."}, "check_against_measurements": "This reaction counts as unchecked, as the check had too few cases like it. On 20 measured enthalpies of splitting dimers (halides of Li, Na, K, Al, Ga, In, Sn and Fe, and Al2Me6), ωB97M-V is off by a mean of 5 kJ/mol (3.1%), and passes the marks that were set beforehand.", "check_of_the_search": "Of 139 random reactions that were searched again, with 2.5 times the effort and other random starts, 0 of 263 species and 2 of 32 saddles came out over 4 kJ/mol lower. The largest fall in a barrier was 41 kJ/mol (13%). The reaction enthalpies moved by a mean of 0.1 kJ/mol (0.04%). That leaves out 1 whose repeat hadn't ended.", "products_less_reactants": {"enthalpy_at_298_K_kJ_per_mol": {"ωB97M-V": 81.5, "PBE0-D3(BJ)": 95.6, "r²SCAN-D4": 100.6, "ωB97M(2)": 87.9, "CCSD(T)": 91.7}, "agreement": "The 5 values agree on its sign. They span 19 kJ/mol, or 23% of ωB97M-V's.", "its_parts_kJ_per_mol": {"ωB97M-V electronic energy": 90.2, "spin–orbit shift": 0.0, "PBE0-D3(BJ) zero-point energy": -9.6, "heating to 298 K": 1.0}, "PBE0-D3(BJ)_entropy_at_298_K_J_per_mol_K": 179, "ωB97M-V_Gibbs_energy_at_1_bar_kJ_per_mol": {"298 K": 28, "500 K": -11, "700 K": -51}, "D3(BJ)_dispersion's_part_of_PBE0's_value_kJ_per_mol": 9.2}, "ceilings_on_the_rate": {"method": "A rough ceiling, as no path was searched: the equilibrium constant, times the rate at which the two products would rejoin if every collision of hard spheres 5 Å across did so, and at most kT/h. A barrier to rejoining, a change of spin or the need to line up makes the real rate lower, perhaps by powers of ten. It's the forward rate alone, in the high-pressure limit, so a small molecule at a reactor's pressure can be far slower, and a surface far faster. The rates aren't checked against measurements, and an error of 10 kJ/mol changes one 8-fold at 300 °C. The methods share their entropies, whose error can be tenfold too, and isn't in the spread.", "200 °C": {"log10_of_the_rate_per_s": {"ωB97M-V": 10.1, "PBE0-D3(BJ)": 8.6, "r²SCAN-D4": 8.0, "ωB97M(2)": 9.4, "CCSD(T)": 9.0}, "spread_across_methods_in_powers_of_ten": 2.1, "in_ωB97M-V": {"set_by": "the products' parting", "ΔH_kJ_per_mol": 80, "log10_of_the_prefactor_of_exp(−ΔH/RT)_per_s": 19.0}}, "300 °C": {"log10_of_the_rate_per_s": {"ωB97M-V": 11.7, "PBE0-D3(BJ)": 10.5, "r²SCAN-D4": 10.0, "ωB97M(2)": 11.2, "CCSD(T)": 10.8}, "spread_across_methods_in_powers_of_ten": 1.7, "in_ωB97M-V": {"set_by": "the products' parting", "ΔH_kJ_per_mol": 79, "log10_of_the_prefactor_of_exp(−ΔH/RT)_per_s": 19.0}}, "400 °C": {"log10_of_the_rate_per_s": {"ωB97M-V": 12.9, "PBE0-D3(BJ)": 11.8, "r²SCAN-D4": 11.4, "ωB97M(2)": 12.4, "CCSD(T)": 12.1}, "spread_across_methods_in_powers_of_ten": 1.5, "in_ωB97M-V": {"set_by": "the products' parting", "ΔH_kJ_per_mol": 78, "log10_of_the_prefactor_of_exp(−ΔH/RT)_per_s": 19.0}}}, "species": [{"species": "[GaH2(vinyl)]2", "name": "dihydrido(vinyl)gallium dimer", "formula": "C4H10Ga2", "spin": "singlet", "starts_relaxed": {"by the learned potential": 64, "by DFT, until clearly higher": 7}, "in_PBE0-D3(BJ)": {"bonds_to_the_centre": [{"ligand": "H", "count": 2, "distances_Å": {"Ga–H": 1.542}, "bond_order": 0.94, "relaxed_force_constant_N_per_m": 236, "ligand's_intrinsic_charge_e": -0.14}, {"ligand": "H", "count": 2, "binds": "bridging", "distances_Å": {"Ga–H": [1.746, 1.747]}, "sum_of_those_bonds'_orders": 0.91, "ligand's_intrinsic_charge_e": -0.13}, {"ligand": "vinyl", "count": 2, "distances_Å": {"Ga–C": 1.933}, "bond_order": 0.92, "relaxed_force_constant_N_per_m": 258, "ligand's_intrinsic_charge_e": -0.25}], "angles_degrees": {"C–Ga–H": [110, 128], "H–Ga–H": [85, 108]}, "distance_between_the_centres_Å": 2.58, "bond_order_between_the_centres": 0.38, "centre's_charge_e": {"intrinsic": 0.52, "Bader": 1.23}, "dipole_moment_D": 0.01, "highest_filled_level_eV": -7.81, "orbital_gap_eV": 6.57, "zero_point_energy_kJ_per_mol": 298.4, "entropy_at_298_K_J_per_mol_K": 415, "strongest_harmonic_infrared_bands_[cm⁻¹,km/mol]": [[463, 302], [750, 236], [1276, 251], [1324, 1250], [2025, 249]], "atoms_Å": "Ga 0.000 0.000 0.000; H -1.536 -0.055 -0.124; H 0.403 0.564 1.603; C 0.869 1.228 -2.440; C 1.263 0.711 -1.280; H -0.179 1.278 -2.724; H 1.573 1.629 -3.164; H 2.328 0.692 -1.060; Ga 0.955 -0.989 2.183; H 2.491 -0.937 2.314; H 0.558 -1.551 0.580; C 0.065 -2.206 4.621; C -0.319 -1.695 3.454; H 1.109 -2.252 4.917; H -0.646 -2.604 5.341; H -1.382 -1.681 3.224"}}, {"species": "GaH2(vinyl)", "name": "dihydrido(vinyl)gallium", "formula": "C2H5Ga", "spin": "singlet", "starts_relaxed": {"by the learned potential": 32, "by DFT, until clearly higher": 3}, "in_PBE0-D3(BJ)": {"bonds_to_the_centre": [{"ligand": "H", "count": 2, "distances_Å": {"Ga–H": 1.554}, "bond_order": 0.94, "relaxed_force_constant_N_per_m": 227, "ligand's_intrinsic_charge_e": -0.16}, {"ligand": "vinyl", "count": 1, "distances_Å": {"Ga–C": 1.938}, "bond_order": 0.92, "relaxed_force_constant_N_per_m": 255, "ligand's_intrinsic_charge_e": -0.26}], "angles_degrees": {"C–Ga–H": [117, 122], "H–Ga–H": [121]}, "centre's_charge_e": {"intrinsic": 0.58, "Bader": 1.23}, "dipole_moment_D": 0.81, "highest_filled_level_eV": -8.04, "orbital_gap_eV": 6.29, "zero_point_energy_kJ_per_mol": 144.4, "entropy_at_298_K_J_per_mol_K": 297, "strongest_harmonic_infrared_bands_[cm⁻¹,km/mol]": [[479, 59], [636, 130], [759, 138], [1971, 167], [1982, 208]], "atoms_Å": "Ga 0.000 0.000 0.000; H -1.342 -0.563 0.545; H 0.061 0.810 -1.328; C 2.811 0.230 0.436; C 1.678 -0.267 0.932; H 2.829 0.792 -0.495; H 3.773 0.102 0.927; H 1.733 -0.819 1.867"}}], "notes_on_the_results": {"remarks": ["The dimer is bridged by 2 H."]}, "run_times": ["search over shapes, conformers and spins, with the learned potential OrbMol-v2, 2 runs (8 to 16 atoms): 68 to 150 s each on 4 vCPUs (AMD EPYC, Intel Xeon).", "PBE0-D3(BJ) relaxations and vibrations, in the DFT code (16 atoms): 808 s on 8 vCPUs (AMD EPYC).", "single points in four functionals, with PBE0's charges and bond orders, in the DFT code (16 atoms): 153 s on 8 vCPUs (AMD EPYC).", "PBE0-D3(BJ) relaxations and vibrations, in the DFT code (8 atoms): 208 s on 4 vCPUs (AMD EPYC).", "single points in four functionals, with PBE0's charges and bond orders, in the DFT code (8 atoms): 55 s on 4 vCPUs (AMD EPYC).", "CCSD(T) in a triple-zeta basis, and MP2 in a quadruple-zeta one, in the DFT code (16 atoms): 198 s on 16 vCPUs (AMD EPYC).", "CCSD(T) in a triple-zeta basis, and MP2 in a quadruple-zeta one, in the DFT code (8 atoms): 19 s on 8 vCPUs (AMD EPYC)."]}